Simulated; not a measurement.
{"formula": "Hg3CdS4", "space_group": "Pmn2_1", "property": "self-trapping of a carrier as a small polaron", "of": {"carrier": "hole"}, "method": {"name": "r²SCAN+rVV10 supercell at one k-point, searched from several distortions in PBEsol, with the carrier's self-interaction avoided by taking its energy from an orbital of the distorted, neutral cell and its forces from a run with a twentieth of it", "program": "VASP 6.6.1, with our DFT code for the permittivities", "known_error": "In 34 cases in oxides and halides, of which only three were free holes, it agreed with measurement on whether a carrier traps itself."}, "notes": ["Only a few of the crystal's bonds and sites were distorted, so a trap elsewhere isn't ruled out.", "The values leave out spin–orbit coupling."], "caution": "Some of these results are doubtful; see the notes after them.", "values": {"trapping_energy_eV": 0.0}, "structure": {"cell": {"a": 8.323, "b": 7.209, "c": 6.791}, "sites": [["Hg", "2a", 0, 0.1672, 0], ["Hg", "4b", 0.2497, 0.3333, 0.4999], ["Cd", "2a", 0, 0.8327, 0.4997], ["S", "2a", 0, 0.1641, 0.6231], ["S", "2a", 0, 0.8332, 0.1262], ["S", "4b", 0.2486, 0.6673, 0.6229]], "relaxed_in": "r²SCAN+rVV10", "starting_structure": "a calculated one from the Alexandria database"}, "ground_state": {"method": "r²SCAN+rVV10", "program": "our DFT code", "energy_above_hull_meV_per_atom": 36, "magnetic_order": "none"}, "notes_on_the_results": {"notes": ["The supercell has 48 atoms, and its images lie 9.9 Å apart. In that cell, at one mean-value k-point, away from Γ, VASP relaxed four starting distortions with PBEsol, in which none bound the hole, and then the likeliest of them with r²SCAN+rVV10. In r²SCAN+rVV10, at that k-point, the undistorted cell's highest filled orbital is 70% on S and 26% on Hg, counting only what lies within spheres about the atoms.", "No self-trapped hole was found. From the likeliest starting structure it spread too far to count as localised in both functionals, even when the forces that it exerts on the atoms were artificially increased. So the trapping energy is given as 0. A large polaron, wider than the cell, isn't ruled out.", "A starting distortion around a single atom was calculated for S and Hg, and for no other element. A lower state may have been missed, since the starting structures covered two of the three sites of S. The valence-band top is mixed with Hg's 5d levels, which r²SCAN+rVV10 puts too high. That favours a free hole, so a hole that would trap itself may have been missed.", "Another form of this crystal is 1 meV per atom lower, so this one may be unstable to a distortion that this supercell can't hold.", "The remaining notes are on the crystal's structure and ground state.", "In r²SCAN+rVV10, a gap as narrow as this crystal's is often half the real one, or less."]}, "run_times": {"this_property": ["Our DFT code, r²SCAN single point, 2 runs (16 atoms): 17 s (24 k-points) and 50 s (96 k-points) on 4 vCPUs (AMD EPYC).", "Our DFT code, r²SCAN single point with band energies (16 atoms, 72 k-points, bands at 93 k-points): 28 s on 16 vCPUs (AMD EPYC).", "Our DFT code, r²SCAN single point with band energies (16 atoms, 72 k-points, bands at 4 k-points): 35 s on 4 vCPUs (AMD EPYC).", "Our DFT code, r²SCAN DFPT permittivity and Born charges with their ground state (16 atoms, 24 k-points): 4.3 min on 16 vCPUs (AMD EPYC).", "Our DFT code, r²SCAN DFPT Γ-point phonons with their ground state (16 atoms, 24 k-points): 37 min on 16 vCPUs (AMD EPYC).", "pydefect, finite-size charge corrections: 2 s on 4 vCPUs (AMD EPYC)."]}}